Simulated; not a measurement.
{"formula": "Cu2Zn3(AsO4)4", "space_group": "P1", "property": "effective masses", "method": {"name": "r²SCAN without spin–orbit coupling or phonons, as the bare bands' conductivity masses, averaged over each edge's carriers at 300 K", "program": "The DFT code and BoltzTraP2 26.3.1"}, "notes": ["A carrier's mass is the harmonic mean over directions.", "The distance to the next band is the least at one k-point, among the states within 0.1 eV of the edge.", "A density-of-states mass gives the effective density of states at 300 K, and can lie under the conductivity mass where a band isn't parabolic.", "Values are capped at 50 mₑ. A heavier mass is only rough, and the interpolation's noise can make it far too light.", "Coordinates of k are in the reciprocal axes of the conventional cell.", "The remaining notes are on the crystal's structure and ground state.", "The gap of an oxide of Zn, Cd, In or tetravalent Sn in r²SCAN is often half the real one."], "caution": "Some of these results are doubtful; see the notes after them.", "structure": {"cell": {"a": 5.305, "b": 6.887, "c": 9.246, "alpha": 81.32, "beta": 79.68, "gamma": 69.6}, "sites": [["Cu", "1a", 0, 0, 0], ["Cu", "1a", 0.5194, -0.0023, 0.5129], ["Zn", "1a", 0.3638, 0.35, 0.8597], ["Zn", "1a", 0.6333, 0.6845, 0.1657], ["Zn", "1a", 0.903, 0.3098, 0.3748], ["As", "1a", 0.076, 0.7764, 0.3211], ["As", "1a", 0.4952, 0.2261, 0.1888], ["As", "1a", 0.5462, 0.783, 0.8317], ["As", "1a", 0.9852, 0.2222, 0.6898], ["O", "1a", 0.1451, 0.3842, 0.7069], ["O", "1a", 0.2003, 0.9958, 0.6166], ["O", "1a", 0.2041, 0.8558, 0.1428], ["O", "1a", 0.2671, 0.3488, 0.0769], ["O", "1a", 0.3784, 0.6871, 0.3775], ["O", "1a", 0.3238, 0.1682, 0.358], ["O", "1a", 0.3104, 0.0201, 0.8887], ["O", "1a", 0.3743, 0.63, 0.8196], ["O", "1a", 0.7015, 0.3597, 0.2039], ["O", "1a", 0.6935, 0.99, 0.1273], ["O", "1a", 0.7052, 0.8612, 0.6652], ["O", "1a", 0.7473, 0.3276, 0.5777], ["O", "1a", 0.7704, 0.6897, 0.9526], ["O", "1a", 0.7965, 0.1612, 0.854], ["O", "1a", 0.8488, -0.0069, 0.3978], ["O", "1a", 0.9184, 0.6073, 0.3087]], "relaxed_in": "r²SCAN", "starting_structure": "a calculated one from the Materials Project"}, "values": {"electron_mass_mₑ": 7.1, "electron_masses_by_direction_mₑ": {"at 19° from a": 3.7, "at 9° from c": 6.7, "normal to the ac plane": "over 50"}, "electron_density_of_states_mass_mₑ": 8.6, "effective_density_of_conduction_states_at_300_K_per_cm3": 6.3e+20, "conduction_bottom_at": "zone-boundary point k = (0.5, 0.5, 0)", "distance_to_the_next_conduction_band_eV": 0.17, "hole_mass_mₑ": 19, "hole_masses_by_direction_mₑ": {"at 12° from the normal to the ac plane": 10, "at 19° from the normal to the ab plane": 26, "at 7° from a": 39}, "hole_density_of_states_mass_mₑ": 17, "effective_density_of_valence_states_at_300_K_per_cm3": 1.7e+21, "valence_top_at": "near k = (−0.2, 0.29, 0.26)", "distance_to_the_next_valence_band_eV": 0.07}, "ground_state": {"method": "r²SCAN", "program": "dft", "energy_above_hull_meV_per_atom": 90, "magnetic_order": "none"}, "notes_on_the_results": {"notes": ["Electrons, whose edge lies at the zone-boundary point k = (0.5, 0.5, 0): 3.73 mₑ at 19° from a, 6.68 at 9° from c and 140 normal to the ac plane, with a harmonic mean of 7.07. Their density-of-states mass, with all bands and valleys, is 8.61 mₑ. At the edge's own wavevector, the next band lies 0.20 eV higher. Among the states within 0.1 eV of the edge, that vertical distance falls to about 0.17 eV.", "HSE06 puts the conduction bottom at zone-boundary point k = (0.5, 0, 0), so the electrons' masses may differ from these.", "HSE06 puts the valence top near k = (0.2, 0.5, −0.33), so the holes' masses may differ from these.", "The gap of these bands, 0.89 eV, is well under HSE06's with spin–orbit coupling, 2.09, but HSE06 can overstate the gaps of such compounds, so either may be the nearer.", "The remaining notes are on the crystal's structure and ground state.", "The crystal's relaxation moved far from the starting structure."], "on_the_method": {"known_error": "We have no test on bands as narrow as its electrons' and holes', whose masses depend strongly on the functional, and whose real carriers often hop as small polarons."}}, "run_times": {"this_property": ["r²SCAN single point with band energies, 5 runs (25 atoms, 90 k-points): from 14 s (bands at 2 k-points) to 90 s (bands at 320 k-points) on 16 vCPUs, summing to 5.1 min.", "BoltzTraP2, band interpolation and Boltzmann transport (25 atoms, 8 bands, 350 irreducible k-points): 5 s on 4 vCPUs (AMD EPYC).", "Together these used 82 vCPU-minutes."]}}